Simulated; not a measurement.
{"material": "amorphous SiO₂/largely crystalline HfO₂ with an oxide layer of 50% Ge and 50% Lu, at 10.9×10¹⁴ cations/cm²", "family": "thinner and thicker dipole layers between amorphous silica and largely crystalline hafnia", "design": {"dopant": "Ge", "codopant": "Lu", "share": 50, "cations": 12}, "added_cations_1e14_per_cm2": {"Ge": 5.44, "Lu": 5.44}, "method": "Learned potentials made this structure. NEP89 quenched the two films, and PET-MAD relaxed them, and then, with every mass set to 25 u, melted the middle of the stack at 5000 K, held it at 3200 K for 4.5 ps, cooled it to 1400 K in 9 ps and then to 100 K, and relaxed it. r²SCAN at 500 eV (PAW, Γ point, dipole correction) then relaxed it for up to 12 steps, towards 0.12 eV/Å. Atoms tagged 0 stayed where the potentials put them, and those tagged 2 moved as one body. The undoped stacks' and crystalline oxides' values were calculated beforehand in the DFT code, with the same PAW files. A threshold shift is the vacuum step of a blank, which is the same stack with a layer of HfO₂, less this stack's. The blank's layer has as many cations as this one. What HSE06 adds to the blank is taken from a blank with eight. No cell was tested for whether bonds still join the silica to the hafnia.", "check_against_measurements": "At this dose the method failed its check. With La, Al and Y, mean shifts from the blank were 0.37 V off, where predicting no shift gives 0.29, though the three came out in the measured order. From the stack with no layer, which wasn't the check's zero, they were 0.20 V off. The measured values were interpolated or scaled from other doses, and the other elements and quantities are unchecked at this one. No measured shift was compared for Ge. No measured shift was compared for Lu.", "limits": "There is no silicon channel, gate metal or fixed charge, and the layer was put at the interface by hand. The potentials have no explicit long-range electrostatics. PET-MAD's energies favour large dipoles more than r²SCAN's do, so it probably exaggerates differences between layers. The slab's free faces can set its gap. The melt's height is fixed by an assumed volume for each oxide, which the added thickness mostly repeats.", "note": "This is one small glass. Its step scatters from glass to glass by 0.6 to 1.2 V, depending on the layer, so only the mean of many is a prediction. A state's shares are as the DFT code divides it among the atoms, and another division would give other shares.", "zero_of_the_shifts": "The blank only adds HfO₂ to HfO₂, which should shift nothing, yet its vacuum step lies 0.41 ± 0.05 V from that of the stack with no layer, for an unknown cause. So the zero of these shifts is unsure by about that much, and those from the blank were mostly more negative than the measured ones. This layer's mean shift is negative from the blank and positive from the stack with no layer, so the calculation doesn't show which way it moves a threshold.", "threshold_shift_of_all_cells_V": {"mean": -0.181, "standard_error": 0.082, "cells": 127, "mean_from_the_stack_with_no_layer": 0.219}, "r2SCAN": {"vacuum_step_hafnia_less_silica_eV": -0.726, "slab_gap_eV": 1.343, "highest_filled_state_shares": {"O": 0.95, "Si": 0.0, "Hf": 0.05, "Ge": 0.0, "Lu": 0.0}, "lowest_empty_state_shares": {"O": 0.49, "Si": 0.01, "Hf": 0.02, "Ge": 0.48, "Lu": 0.01}, "threshold_shift_V": -0.947, "largest_force_left_eV_per_angstrom": 0.375, "dopants": {"Ge": {"effective_coordination_number": 3.85, "oxygen_bond_angstrom": 1.757, "share_of_its_oxygens_on_Si": 0.32, "share_of_its_oxygens_on_Hf": 0.41}, "Lu": {"effective_coordination_number": 5.42, "oxygen_bond_angstrom": 2.21, "share_of_its_oxygens_on_Si": 0.34, "share_of_its_oxygens_on_Hf": 0.55}}, "Si_O_Si_bridges": 42, "oxygens_on_one_Si": 13, "O_O_bonds": 0}, "structure_from_the_learned_potentials": {"cell_angstrom": [10.5, 10.5, 31.0], "elements": "O O O O O Si Si O Si Si Si Si O O O O O O Si O O O Si O Si Si O Si Si O O O O O O Si O O O O Si O O O O Si Si Si O O O Si Si Si O O O O O O O Si O O O Si O O Si Si O O Hf O O O Hf Hf O O O O Hf O O Hf O O Hf O Hf O O O Hf O O O O O Hf Hf O O O O O O O Hf O O O O O O O Hf Hf Hf Hf O O O O O Hf O O Hf Hf O O Hf Hf O O Hf Hf O Hf Hf O O Ge O O Lu Lu O O O Lu O O O O Ge O Lu O O O O O Ge Ge O Lu O O O Ge Lu O O Ge", "tags": "000111011101001011000011101100111010001100010100101011000010011110001111122112112121112111222211122221122222211211121122211122222212112112111221111111111111111111111111111111111", "positions_angstrom": [[0.65, 7.372, 8.931], [7.923, 1.244, 9.16], [8.606, 9.774, 6.147], [9.902, 4.943, 17.325], [3.511, 9.369, 10.705], [8.389, 6.386, 10.053], [7.054, 9.508, 6.59], [7.339, 6.086, 11.243], [7.713, 2.834, 9.496], [5.937, 6.934, 11.474], [3.577, 5.791, 7.522], [3.29, 6.498, 15.963], [9.646, 9.429, 8.455], [1.666, 3.479, 5.595], [9.062, 7.809, 10.401], [0.365, 2.667, 7.693], [3.018, 2.274, 17.485], [2.196, 8.73, 12.865], [6.63, 6.561, 7.325], [2.725, 1.775, 7.217], [2.504, 6.864, 6.923], [7.392, 6.573, 8.77], [1.955, 1.677, 10.383], [1.873, 0.728, 11.707], [4.74, 2.927, 10.933], [6.426, 0.661, 8.898], [5.616, 0.402, 10.26], [10.109, 3.899, 10.788], [10.016, 9.482, 6.887], [9.395, 3.806, 5.822], [8.754, 3.038, 10.698], [10.395, 4.23, 12.327], [6.137, 8.517, 11.146], [0.58, 0.2, 6.704], [4.816, 6.584, 10.343], [1.262, 1.297, 7.706], [8.175, 3.65, 8.135], [7.003, 2.709, 5.896], [6.161, 3.096, 10.059], [2.491, 6.379, 11.613], [0.353, 3.848, 6.547], [1.536, 0.612, 9.135], [5.041, 6.431, 7.614], [3.514, 2.107, 10.195], [3.737, 4.37, 6.776], [2.116, 7.115, 13.034], [5.783, 1.675, 6.205], [3.136, 2.977, 6.211], [9.62, 5.277, 10.013], [4.432, 2.27, 5.478], [0.535, 6.794, 13.32], [7.929, 3.869, 6.549], [3.484, 5.71, 10.494], [2.107, 9.613, 11.503], [6.676, 9.743, 8.163], [6.801, 7.912, 6.42], [5.627, 1.62, 7.84], [6.175, 0.134, 5.764], [4.935, 10.153, 12.757], [0.434, 5.36, 7.163], [0.163, 8.031, 6.47], [10.288, 8.522, 9.65], [0.749, 9.153, 10.754], [3.997, 4.338, 11.142], [2.934, 6.696, 14.368], [0.928, 6.899, 7.376], [2.892, 5.455, 8.954], [7.207, 5.324, 6.438], [5.041, 9.72, 11.243], [8.972, 4.872, 15.98], [0.928, 2.978, 10.388], [8.654, 5.599, 14.419], [1.434, 0.068, 21.376], [1.552, 0.217, 23.509], [10.296, 8.322, 25.519], [6.985, 6.87, 21.941], [4.776, 1.296, 17.66], [3.299, 1.634, 23.992], [0.103, 6.984, 19.587], [7.982, 9.517, 19.62], [6.8, 0.264, 25.464], [5.161, 6.656, 19.993], [10.297, 6.882, 23.995], [4.618, 1.471, 15.238], [4.87, 9.29, 20.267], [8.534, 5.538, 21.249], [5.047, 7.997, 23.705], [8.494, 1.721, 19.745], [1.544, 7.038, 21.141], [2.933, 7.871, 16.791], [5.048, 9.47, 25.094], [8.559, 5.468, 23.51], [3.298, 0.265, 25.465], [8.545, 7.994, 23.708], [6.776, 2.94, 20.129], [3.255, 1.078, 21.846], [8.027, 6.855, 19.607], [6.794, 8.323, 25.522], [5.048, 2.748, 23.702], [6.8, 5.513, 25.464], [5.048, 4.22, 25.093], [1.013, 5.87, 18.183], [10.19, 9.645, 20.745], [10.301, 5.514, 25.469], [3.298, 5.515, 25.467], [3.299, 8.324, 25.52], [8.559, 0.217, 23.51], [1.55, 5.467, 23.51], [10.3, 0.262, 25.467], [9.645, 8.61, 18.83], [2.98, 4.068, 21.284], [8.549, 2.746, 23.707], [3.358, 6.668, 21.957], [10.467, 1.504, 21.889], [1.455, 1.414, 19.806], [1.548, 7.995, 23.709], [8.602, 3.248, 16.099], [1.219, 3.251, 20.976], [3.297, 6.885, 23.994], [6.796, 6.884, 23.995], [1.549, 9.47, 25.094], [2.205, 8.849, 20.695], [5.285, 4.161, 19.49], [0.896, 3.978, 19.111], [5.053, 0.221, 23.509], [10.3, 3.073, 25.516], [8.549, 9.469, 25.094], [6.797, 3.074, 25.518], [1.551, 2.745, 23.705], [1.551, 4.219, 25.094], [8.524, 0.268, 21.19], [3.301, 3.073, 25.519], [6.741, 4.346, 21.586], [4.706, 5.168, 21.281], [6.798, 1.636, 23.994], [10.184, 6.821, 21.964], [3.237, 10.376, 18.116], [8.552, 4.219, 25.094], [5.148, 0.358, 21.378], [6.783, 1.639, 21.811], [6.613, 8.144, 20.425], [10.3, 1.632, 23.993], [5.05, 5.47, 23.508], [5.364, 1.41, 19.599], [6.837, 8.802, 16.935], [8.055, 4.308, 19.321], [0.27, 7.487, 17.123], [6.461, 5.668, 18.395], [1.843, 3.355, 15.989], [7.578, 5.586, 16.549], [3.052, 3.539, 14.299], [6.326, 2.595, 17.29], [5.83, 10.296, 14.577], [6.851, 9.661, 21.792], [5.831, 10.265, 16.864], [5.499, 6.604, 12.955], [2.528, 6.456, 19.399], [1.14, 8.872, 16.354], [6.041, 3.753, 14.687], [6.364, 6.179, 14.792], [0.561, 1.859, 17.121], [5.065, 2.421, 12.44], [0.722, 9.819, 18.056], [0.13, 4.421, 15.08], [7.356, 1.178, 14.744], [1.761, 0.937, 18.095], [4.585, 2.825, 14.093], [8.53, 8.861, 17.147], [3.715, 8.216, 18.879], [6.528, 8.314, 15.256], [5.966, 7.889, 18.138], [10.091, 4.228, 21.383], [10.231, 5.306, 13.645], [9.573, 2.994, 18.327], [2.31, 5.345, 16.622], [4.804, 6.046, 16.227], [7.026, 2.572, 15.675]]}, "structure_after_r2SCAN": {"cell_angstrom": [10.5, 10.5, 31.0], "elements": "O O O O O Si Si O Si Si Si Si O O O O O O Si O O O Si O Si Si O Si Si O O O O O O Si O O O O Si O O O O Si Si Si O O O Si Si Si O O O O O O O Si O O O Si O O Si Si O O Hf O O O Hf Hf O O O O Hf O O Hf O O Hf O Hf O O O Hf O O O O O Hf Hf O O O O O O O Hf O O O O O O O Hf Hf Hf Hf O O O O O Hf O O Hf Hf O O Hf Hf O O Hf Hf O Hf Hf O O Ge O O Lu Lu O O O Lu O O O O Ge O Lu O O O O O Ge Ge O Lu O O O Ge Lu O O Ge", "tags": "000111011101001011000011101100111010001100010100101011000010011110001111122112112121112111222211122221122222211211121122211122222212112112111221111111111111111111111111111111111", "positions_angstrom": [[0.65, 7.372, 8.931], [7.923, 1.244, 9.16], [8.606, 9.774, 6.147], [9.881, 5.06, 17.283], [3.5, 9.385, 10.668], [8.368, 6.402, 10.066], [7.054, 9.508, 6.59], [7.304, 6.133, 11.259], [7.716, 2.835, 9.49], [5.908, 6.997, 11.443], [3.577, 5.791, 7.522], [3.27, 6.544, 15.824], [9.646, 9.429, 8.455], [1.666, 3.479, 5.595], [9.06, 7.816, 10.411], [0.365, 2.667, 7.693], [3.053, 2.475, 17.38], [2.187, 8.772, 12.84], [6.63, 6.561, 7.325], [2.725, 1.775, 7.217], [2.504, 6.864, 6.923], [7.392, 6.573, 8.77], [1.954, 1.702, 10.364], [1.886, 0.76, 11.696], [4.748, 2.959, 10.89], [6.426, 0.661, 8.898], [5.599, 0.444, 10.256], [10.099, 3.901, 10.785], [10.016, 9.482, 6.887], [9.395, 3.806, 5.822], [8.748, 3.036, 10.703], [10.4, 4.214, 12.338], [6.134, 8.574, 11.118], [0.58, 0.2, 6.704], [4.799, 6.636, 10.312], [1.262, 1.297, 7.706], [8.175, 3.65, 8.135], [7.003, 2.709, 5.896], [6.164, 3.127, 10.028], [2.461, 6.402, 11.551], [0.353, 3.848, 6.547], [1.536, 0.612, 9.135], [5.041, 6.431, 7.614], [3.504, 2.153, 10.172], [3.737, 4.37, 6.776], [2.046, 7.159, 12.926], [5.783, 1.675, 6.205], [3.136, 2.977, 6.211], [9.593, 5.289, 10.046], [4.432, 2.27, 5.478], [0.449, 6.892, 13.146], [7.929, 3.869, 6.549], [3.491, 5.728, 10.469], [2.104, 9.651, 11.467], [6.676, 9.743, 8.163], [6.801, 7.912, 6.42], [5.627, 1.62, 7.84], [6.175, 0.134, 5.764], [4.878, 10.186, 12.731], [0.434, 5.36, 7.163], [0.163, 8.031, 6.47], [10.284, 8.522, 9.646], [0.745, 9.173, 10.742], [4.031, 4.379, 11.144], [2.802, 6.687, 14.288], [0.928, 6.899, 7.376], [2.892, 5.455, 8.954], [7.207, 5.324, 6.438], [5.018, 9.756, 11.216], [8.982, 5.034, 15.908], [0.92, 2.993, 10.379], [8.6, 5.688, 14.316], [1.367, 0.243, 21.318], [1.48, 0.52, 23.43], [10.224, 8.625, 25.44], [6.937, 7.112, 21.872], [4.834, 1.462, 17.56], [3.227, 1.936, 23.914], [0.121, 7.138, 19.405], [7.816, 9.791, 19.596], [6.729, 0.567, 25.385], [5.135, 6.885, 19.944], [10.225, 7.185, 23.917], [4.67, 1.592, 15.163], [4.75, 9.507, 20.309], [8.502, 5.759, 21.251], [4.976, 8.3, 23.626], [8.428, 1.954, 19.704], [1.484, 7.175, 21.075], [2.968, 8.086, 16.561], [4.977, 9.773, 25.015], [8.488, 5.771, 23.431], [3.227, 0.567, 25.386], [8.474, 8.297, 23.629], [6.715, 3.188, 20.069], [3.149, 1.35, 21.742], [8.039, 7.176, 19.579], [6.723, 8.626, 25.443], [4.976, 3.051, 23.623], [6.728, 5.816, 25.386], [4.977, 4.522, 25.014], [1.019, 5.836, 18.191], [10.076, 9.9, 20.623], [10.23, 5.816, 25.39], [3.227, 5.818, 25.388], [3.228, 8.627, 25.441], [8.488, 0.52, 23.431], [1.479, 5.77, 23.431], [10.229, 0.565, 25.388], [9.364, 8.691, 18.979], [2.923, 4.333, 21.226], [8.477, 3.048, 23.628], [3.311, 6.937, 21.855], [10.424, 1.748, 21.788], [1.439, 1.519, 19.702], [1.476, 8.298, 23.63], [8.625, 3.405, 16.006], [1.197, 3.419, 21.001], [3.225, 7.187, 23.915], [6.724, 7.187, 23.917], [1.477, 9.772, 25.016], [2.072, 9.014, 20.586], [5.249, 4.4, 19.428], [0.863, 4.035, 19.067], [4.982, 0.524, 23.43], [10.229, 3.376, 25.438], [8.477, 9.771, 25.016], [6.725, 3.377, 25.439], [1.48, 3.048, 23.626], [1.479, 4.522, 25.015], [8.43, 0.537, 21.172], [3.229, 3.376, 25.44], [6.701, 4.593, 21.532], [4.654, 5.418, 21.256], [6.726, 1.938, 23.915], [10.095, 7.154, 21.84], [3.205, 10.502, 17.94], [8.48, 4.522, 25.015], [5.059, 0.64, 21.327], [6.702, 1.905, 21.734], [6.515, 8.414, 20.449], [10.228, 1.935, 23.914], [4.978, 5.772, 23.429], [5.318, 1.621, 19.503], [6.851, 8.952, 16.874], [8.041, 4.546, 19.282], [0.286, 7.372, 16.726], [6.451, 5.875, 18.341], [1.804, 3.485, 15.85], [7.598, 5.76, 16.496], [3.06, 3.636, 14.222], [6.358, 2.755, 17.192], [5.921, 10.433, 14.467], [6.757, 9.93, 21.78], [5.914, 10.447, 16.781], [5.406, 6.709, 12.919], [2.517, 6.641, 19.278], [1.317, 8.692, 16.823], [6.028, 3.911, 14.615], [6.404, 6.32, 14.691], [0.567, 1.984, 17.036], [5.09, 2.446, 12.398], [0.691, 9.914, 17.847], [0.122, 4.664, 15.038], [7.412, 1.367, 14.616], [1.848, 1.198, 18.005], [4.606, 2.939, 14.007], [8.546, 8.978, 17.181], [3.753, 8.36, 18.925], [6.594, 8.448, 15.199], [5.925, 8.093, 18.079], [10.164, 4.558, 21.34], [10.165, 5.413, 13.532], [9.499, 3.12, 18.242], [2.349, 5.452, 16.615], [4.798, 6.254, 16.119], [7.052, 2.739, 15.568]]}, "run_times": ["melt and quench of 2 cells with the learned potential PET-MAD, 64 runs (177 atoms): 4,263 to 6,006 s each on 4 vCPUs (AMD EPYC).", "r²SCAN relaxation, 127 runs (177 atoms): 154 to 1,325 s each on 16 vCPUs (AMD EPYC, Intel Xeon).", "HSE06 single point, 4 runs (177 atoms): 616 to 988 s each on 16 vCPUs (AMD EPYC, Intel Xeon).", "r²SCAN relaxation (177 atoms): 655 s on 16 vCPUs (Intel Xeon)."]}